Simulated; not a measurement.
{"formula": "Ba2ZnN2", "space_group": "I4/mmm", "property": "point defect", "of": {"defect": "N vacancy"}, "method": {"name": "r²SCAN supercell at one k-point, searched from several starting structures in PBEsol, relaxed in VASP, given its energies by single points in our DFT code, corrected for its size, and set against HSE06's band edges", "program": "VASP 6.6.1 for the supercells' structures, with our DFT code for their energies, our DFT code for the band edges and the permittivity, and pydefect 0.10.1 for the correction", "known_error": "Seven anion vacancies' levels were 0.6 eV from measured ones on average; formation energies were 0.5 eV off for Schottky and Frenkel pairs, nearly all in halides, and a like calculation of neutral oxygen vacancies was 0.8 eV off. All those tests but the oxygen vacancies' had VASP's energies for the supercells, and not our DFT code's. The cells weren't relaxed again in our DFT code, which would usually change the energies only slightly."}, "notes": ["Charges from +3 to +1 were calculated, in a supercell of 60 atoms whose images lie 11.8 Å apart. There, at one mean-value k-point, away from Γ, VASP relaxed four defect structures with PBEsol, and then, with r²SCAN, the best at each charge that the defect held. A relaxation stops, often at its first step in the second functional, once it is predicted to gain under 4 meV more in the first or 8 meV in the second, and that gain is counted. One that runs out of steps may have up to 50 meV left. The size correction (after Kumagai and Oba) uses a static permittivity of 23 to 32 by axis."], "caution": "Some of these results are doubtful; see the notes after them.", "values": {"host_band_gap_eV": 1.28, "stable_charges": [1, 0], "further_charges_may_be_stable": true, "transition_levels": [{"charges": "+1/0", "above_valence_band_eV": 1.26, "below_conduction_band_eV": 0.01, "kind": "shallow donor"}], "formation_energy_with_fermi_level_at_valence_band_top_eV": {"+1": -1.04, "0": 0.23}, "formation_energy_with_fermi_level_in_mid_gap_eV": -0.4, "growth_for_these_energies": {"favours_the_defect": "most", "chemical_potentials_from_elements_at_0_K_eV": {"N": -1.03}, "in_equilibrium_with": ["solid Ba₁₂N₇ from our own calculations", "solid BaZn₅ from the Materials Project"]}}, "structure": {"cell": {"a": 4.175, "c": 12.904}, "sites": [["Ba", "4e", 0, 0, 0.3444], ["Zn", "2a", 0, 0, 0], ["N", "4e", 0, 0, 0.1409]], "relaxed_in": "r²SCAN", "starting_structure": "a measured one from the Crystallography Open Database"}, "ground_state": {"method": "r²SCAN", "program": "our DFT code", "energy_above_hull_meV_per_atom": 0, "magnetic_order": "none"}, "notes_on_the_results": {"notes": ["Aligned by the mean electrostatic potential, HSE06's valence-band top lies 0.47 eV below r²SCAN's, and its conduction-band bottom 0.14 eV above r²SCAN's, whose gap is 0.66 eV with the supercell's settings. Unless it is said below, a deep level stays put while those edges move, so its depth changes by that edge's shift.", "The formation energies and levels are from single points in our DFT code with r²SCAN, at the same k-point, on the structures that VASP relaxed: the perfect cell's and the defect's at a charge of +1. The elements' energies are our DFT code's too, as the chemical potentials are. The structures, the spins, the orbitals that decide which states count and the band masses are VASP's. So are r²SCAN's own gap and band edges above.", "The level (+1/0) is shallow: no supercell had that charge, and a hydrogen-like model with a calculated band mass of 0.68 free-electron masses binds it by roughly 0.012 eV.", "At a charge of +1, its nearest Zn (at first 1.82 Å away) moves about 0.1 Å inwards.", "No run was made at a charge of 0, so a deeper state there isn't ruled out. No run was made at a negative charge, since the search stops where PBEsol shows no level of the defect's own for more electrons, so such a state isn't ruled out.", "With the Fermi level at the valence-band top, Zn on N's site and a distant vacancy of Zn together may cost less, so there this vacancy may turn into such a pair.", "N₂ is taken as no richer than at 1000 K and 1 bar, and all else is at 0 K. With the Fermi level less than 1.04 eV above the valence-band top its energy is below zero, so it would form until it had pushed the Fermi level back.", "The remaining notes are on the crystal's structure and ground state.", "At its size, the gap in r²SCAN is typically 20 to 40% too narrow, by our tests, and can be under half the real one."]}, "run_times": {"this_property": ["Our DFT code, r²SCAN single point (5 atoms, 100 k-points): 3 s on 4 vCPUs (Intel Xeon 6975P-C).", "Our DFT code, HSE06 single point with band energies (5 atoms, 147 k-points, bands at 1 k-point): 31 s on 16 vCPUs (AMD EPYC).", "Our DFT code, r²SCAN single point with band energies (5 atoms, 147 k-points, bands at 4 k-points): 6 s on 4 vCPUs (AMD EPYC).", "Our DFT code, r²SCAN DFPT Γ-point phonons, permittivity and Born charges with their ground state (5 atoms, 400 k-points, further k-points of its own for the field's response): 21 s on 16 vCPUs (AMD EPYC).", "pydefect, finite-size charge corrections, 5 runs: 2 to 3 s each on 4 vCPUs (AMD EPYC), summing to 12 s.", "Our DFT code, r²SCAN single point, 2 runs (1 k-point): 25 s (59 atoms, charged cell) and 61 s (60 atoms) on 4 vCPUs (Intel Xeon).", "Its runs, timed or not, include those on the perfect crystal, and any on an element, but not those behind its hull of competing phases."]}}